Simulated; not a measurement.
{"formula": "PtTeS", "space_group": "P-3m1", "property": "random alloy", "of": {"alloy": "Pt(Te1-xSx)2", "x": 0.5}, "method": {"name": "r²SCAN+rVV10 on a special quasirandom cell of 75 atoms, at 0 K and without the entropy of mixing; the gap is HSE06's without spin–orbit coupling, self-consistent on one k-point, plus what a dense mesh adds in the end members, and with degenerate band edges averaged", "program": "The DFT code, and icet 4.0 for the arrangement", "known_error": "In our tests on seven alloys with a gap and no moments, whose interaction parameters were between 0 and 0.25 eV, those lay 0.03 eV from measured or fitted values on average, usually above."}, "notes": ["Those differ slightly, which adds to the error of any difference between the runs, and can by itself fail a check.", "The distances are means over each shared site's 3 nearest atoms."], "values": {"band_gap_eV": null, "end_members_gaps_in_this_structure_eV": {"PtS2": 1.23}, "mixing_energy_meV_per_atom": 59.5, "interaction_parameter_eV_per_shared_site": 0.357, "formation_energy_eV_per_atom": -0.376, "density_g_per_cm3": 8.51, "volume_Å3_per_atom": 23.07, "volume_above_vegards_law_percent": 6.3, "mean_nearest_neighbour_distances_Å": {"Pt–Te": 2.66, "Pt–S": 2.43}}, "structure": {"cell": {"a": 3.766, "c": 5.634}, "sites": [["Pt", "1a", 0, 0, 0], [{"Te": 0.5, "S": 0.5}, "2d", "1/3", "2/3", 0.2327]], "relaxed_in": "r²SCAN+rVV10", "starting_structure": "one between the relaxed PtTe2 and PtS2, both begun in the structure of PtTe2, which is a measured one from the Crystallography Open Database"}, "ground_state": {"method": "r²SCAN+rVV10", "program": "dft", "energy_above_hull_meV_per_atom": 60}, "notes_on_the_results": {"notes": ["Its gap in HSE06 has no value. Taken as they stand, this cell's levels give 0.13 eV, but its semilocal bands overlap or nearly touch, and HSE06's may come closer at other k-points than were read, so it may have no gap.", "The structure is the supercell's average, in PtTe2's symmetry, and the atoms lie up to 0.42 Å from its sites. A learned potential took the relaxation's first steps, and DFT finished it.", "The formation energy is relative to fcc Pt, orthorhombic S₈ and trigonal Te."]}, "run_times": {"this_property": ["r²SCAN+rVV10 single point, 10 runs (3 atoms): from 4 s (144 k-points, spin-polarised) to 9 s (240 k-points, spin-polarised) on 4 vCPUs, summing to 66 s.", "r²SCAN+rVV10 relaxation, 7 runs (3 atoms): from 5 s (240 k-points, 2 steps) to 58 s (3,757 k-points, 6 steps) on 4 vCPUs, summing to 1.8 min.", "r²SCAN+rVV10 relaxation (75 atoms, 2×2×2 k-mesh, 7 steps): 2.1 min on 16 vCPUs (AMD EPYC).", "r²SCAN+rVV10 single point with band energies, 5 runs (3 atoms): from 5 s (450 k-points, bands at 47 k-points) to 9 s (25 k-points, bands at 7 k-points) on 4 vCPUs, summing to 36 s.", "r²SCAN+rVV10 single point with band energies (75 atoms, 1 k-point, bands at 26 k-points): 5.4 min on 16 vCPUs (Intel Xeon).", "r²SCAN+rVV10 single point with density of states (3 atoms, 2,156 k-points): 14 s on 4 vCPUs (Intel Xeon Platinum 8488C).", "r²SCAN+rVV10+SOC single point with density of states (3 atoms, 2,156 k-points): 9 s on 16 vCPUs (AMD EPYC).", "The learned potential PET-MAD, first guess at the structure, which DFT may not use (3 atoms): 11 s on 4 vCPUs (Intel Xeon).", "The learned potential PET-MAD, relaxations of the shaken end members, with the choice of their supercell (75 atoms): 40 s on 4 vCPUs (AMD EPYC).", "HSE06 single point with band energies (3 atoms, 240 k-points, bands at 7 k-points): 10 min on 4 vCPUs (Intel Xeon).", "HSE06 single point with band energies (3 atoms, 288 k-points, bands at 7 k-points): 57 s on 4 vCPUs (Intel Xeon).", "HSE06 single point with band energies (3 atoms, 25 k-points, bands at 7 k-points): 11 s on 16 vCPUs (Intel Xeon).", "icet and the learned potential PET-MAD, search for a special quasirandom structure, and its relaxation to start DFT from (75 atoms): 52 s on 4 vCPUs (AMD EPYC).", "r²SCAN+rVV10+SOC single point with band energies (3 atoms, 25 k-points, bands at 7 k-points): 15 s on 4 vCPUs (Intel Xeon).", "r²SCAN+rVV10+SOC single point with band energies (75 atoms, 1 k-point, bands at 2 k-points): 1.9 min on 16 vCPUs (Intel Xeon).", "HSE06 single point with unfolded bands, 2 runs (75 atoms, 1 k-point): 48 min (bands at 1 k-point) and 57 min (bands at 6 k-points) on 16 vCPUs.", "Together these used 32 vCPU-hours.", "Of these, the runs added for a random alloy's supercell (methods run: r²SCAN+rVV10, a learned potential, HSE06, r²SCAN+rVV10+SOC) used 32 vCPU-hours.", "A calculation may also rest on runs that weren't added for it.", "Its runs, timed or not, include those on its pure end members."]}}